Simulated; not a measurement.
{"formula": "Mg3Rh4Sb", "space_group": "R-3m", "property": "surface energy and work function", "of": {"face": "(1 1 -2 0)", "termination": "Mg3Rh4Sb, with Mg3Rh4Sb at 2.21 Å beneath it as cut"}, "method": {"name": "r²SCAN on a slab", "program": "dft", "known_error": "In our r²SCAN tests, work functions were 0.2 eV too low on average and up to 0.7 (37 faces of 16 crystals), and five elements' mean surface energies within 21% of measurement; compounds' are untested."}, "notes": ["The surface stress is rough: in our test on one face of a metal, it went from 0.8 to 1.9 N/m with the mesh and the thickness.", "The cut breaks 21.9 Mg–Rh (2.65 to 2.76 Å), 10.9 Rh–Rh (3.05 to 3.11 Å), 7.3 Mg–Mg (3.06 Å) and 7.3 Rh–Sb (2.68 Å) bonds per nm², for the two new faces together.", "The slab is bare and stoichiometric. A learned potential (PET-OMat) chose its cut and starting positions, from which r²SCAN relaxed it. A reconstruction may have been missed, and no other thickness was tried.", "The values leave out spin–orbit coupling."], "caution": "The crystal's structure or ground state is in some doubt; see the notes after the results.", "structure": {"cell": {"a": 4.41, "c": 21.556}, "sites": [["Mg", "3a", 0, 0, 0], ["Mg", "6c", 0, 0, 0.2549], ["Rh", "6c", 0, 0, 0.1278], ["Rh", "6c", 0, 0, 0.378], ["Sb", "3b", 0, 0, 0.5]], "relaxed_in": "r²SCAN", "starting_structure": "a calculated one from the Alexandria database", "slab": {"atoms": 40, "thickness_A": 11.0, "surface_cell": {"a": 7.62, "b": 7.64, "gamma": 109.5}}}, "values": {"surface_energy_J_per_m2": 1.63, "work_function_eV": 4.33, "tensile_surface_stress_averaged_over_directions_N_per_m": 1.8, "outer_atoms_move_out_from_slab_middle_A": {"Mg": 0.1, "Rh": -0.14, "Sb": 0.1}}, "ground_state": {"method": "r²SCAN", "program": "dft", "energy_above_hull_meV_per_atom": 14, "magnetic_order": "none"}, "notes_on_the_results": {"notes": ["The remaining notes are on the crystal's structure and ground state.", "The crystal lies 14 meV per atom above another structure of this formula, one from our own calculations in space group Im-3m."]}, "run_times": {"this_property": ["The learned potential PET-OMat, first guess at the structure, which DFT may not use (8 atoms): 10 s on 4 vCPUs (Intel Xeon).", "The learned potential PET-OMat, screening and relaxations of candidate slabs, 3 runs (at most 112 atoms): from 27 s (1 face) to 1.8 min (15 faces) on 16 vCPUs (Intel Xeon), summing to 2.8 min.", "r²SCAN relaxation in a fixed cell, 4 runs (cell with vacuum): from 42 s (40 atoms, 25 k-points, 4 steps) to 2.2 min (48 atoms, 27 k-points, 5 steps) on 16 vCPUs (Intel Xeon), summing to 6.1 min.", "r²SCAN relaxation in a fixed cell (16 atoms, 81 k-points, cell with vacuum, 4 steps): 41 s on 4 vCPUs (Intel Xeon 6975P-C).", "r²SCAN single point, 7 runs: from 40 s (32 atoms, 104 k-points, cell with vacuum) to 2.3 min (16 atoms, 936 k-points) on 16 vCPUs, summing to 10 min.", "r²SCAN single point, 3 runs: from 48 s (16 atoms, 169 k-points, cell with vacuum) to 95 s (8 atoms, 1,920 k-points) on 4 vCPUs (Intel Xeon 6975P-C), summing to 3.3 min.", "Together these used 5.3 vCPU-hours.", "These runs were for 5 cuts of its faces together."]}}